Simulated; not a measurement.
{"formula": "MgZn7Se8", "space_group": "F-43m", "property": "a dopant's or impurity's charge states, levels and formation energy", "of": {"defect": "interstitial Si"}, "series": ["Guests between the atoms in MgZn7Se8 (F-43m)", "Si between the atoms in different crystals"], "results": {"r²SCAN": {"method": {"name": "r²SCAN supercell at one k-point, searched from several starting structures in PBEsol, corrected for its size, and set against HSE06's band edges, with the energies of the states that are stable or nearly so from a larger supercell of 128 atoms", "program": "VASP 6.6.1 for the supercells and the alignment of the band edges, and our DFT code for the host's permittivities, gap in HSE06 and competing phases, with our own scripts for the search, the relaxations and the size correction", "known_error": "As it's run here, against 10 measured levels of interstitials (all in Si or Ge), this method was 0.08 eV off on average, or 7% of the gap (18% at worst), where guessing mid-gap is 27% off. Any that it didn't find in the gap (2) count as at its edge. That passed our mark. The tests of the method as it's run here weren't blind: the calculation, and our rules for which values count, were refined after results on those cases had been seen, though nothing was fitted to them. Formation energies were checked only for 8 interstitial 3d metals in Si, and were 0.43 eV (16%) from measured ones on average, and mostly too low.", "formation_energies": "They are VASP's, all lowered by 0.01 eV, which is our DFT code's difference from it on single points at a charge of +2, each with its own elements. That is because VASP's PAW files here are lighter."}, "values": {"host_band_gap_in_HSE06_eV": 2.5, "stable_charges": [4, 2, 0, -1], "further_charges_may_be_stable": true, "transition_levels": [{"charges": "+4/+2", "above_valence_band_eV": 0.76, "below_conduction_band_eV": 1.74}, {"charges": "+2/0", "above_valence_band_eV": 1.42, "below_conduction_band_eV": 1.08}, {"charges": "0/-1", "above_valence_band_eV": 2.41, "below_conduction_band_eV": 0.09}], "formation_energy_with_fermi_level_at_valence_band_top_eV": {"+4": -0.27, "+3": 0.84, "+2": 1.25, "+1": 2.69, "0": 4.08, "-1": 6.49, "-2": 9.01}, "formation_energy_with_fermi_level_in_mid_gap_eV": 3.75, "growth_for_these_energies": {"favours_the_defect": "most", "chemical_potentials_from_elements_at_0_K_eV": {"Si": 0.0}, "in_equilibrium_with": ["elemental Si"]}, "unpaired_electrons": {"+4": 0, "+2": 0, "0": 0, "-1": 1}, "capture_of_a_carrier": {"charge_before": 4, "captures": "electron", "zero_phonon_line_eV": 1.39, "relaxation_energy_eV": 0.64, "mean_phonon_energy_meV": null, "huang_rhys_factor": null, "classical_barrier_to_nonradiative_capture_eV": 0.22, "emission_peak_if_radiative_eV": 0.75, "emission_width_at_300_K_eV": null}}, "bader_charges": {"method": "Bader's partition of r²SCAN's density in our DFT code, on VASP's structures and spins, in units of e. They are usually much smaller than formal charges.", "by_the_cell's_charge": {"+4": {"guest": 2.13, "nearest_neighbours": [{"element": "Se", "count": 4, "mean_charge": -1.03, "in_the_perfect_crystal": -1.04}]}, "+2": {"guest": 0.69, "nearest_neighbours": [{"element": "Zn", "count": 4, "mean_charge": 0.82, "in_the_perfect_crystal": 0.84}, {"element": "Se", "count": 6, "mean_charge": -0.89, "in_the_perfect_crystal": -0.94}]}, "0": {"guest": 0.66, "nearest_neighbours": [{"element": "Zn", "count": 2, "mean_charge": 0.6, "in_the_perfect_crystal": 0.84}, {"element": "Se", "count": 2, "mean_charge": -1.14, "in_the_perfect_crystal": -1.04}]}, "−1": {"guest": 0.25, "nearest_neighbours": [{"element": "Zn", "count": 3, "mean_charge": 0.64, "in_the_perfect_crystal": 0.84}, {"element": "Se", "count": 1, "mean_charge": -1.1, "in_the_perfect_crystal": -0.84}]}}}, "second_code": {"method": "Our DFT code repeated the stable states in r²SCAN as single points on VASP's structures and spins, with its own PAW files and its own energies of the elements. It then searched each for a lower electronic state, with the spin free and the atoms held. The structures, the band edges, any change in a larger supercell and any hydrogen-like estimate are taken from the first calculation, so those aren't checked.", "levels_above_valence_band": {"(+4/+2)": {"VASP_eV": 0.76, "dft_eV": 0.76, "difference_as_percent_of_the_gap": 0.3}, "(+2/0)": {"VASP_eV": 1.42, "dft_eV": 1.43, "difference_as_percent_of_the_gap": 0.4}, "(0/−1)": {"VASP_eV": 2.41, "dft_eV": 2.42, "difference_as_percent_of_the_gap": 0.6}}, "formation_energy_from_the_elements_in_mid_gap": {"VASP_eV": 3.75, "dft_eV": 3.75, "difference_as_percent": -0.2}, "search_by_charge": {"+4": "It found no state more than 0.05 eV lower.", "+2": "It found no state more than 0.05 eV lower.", "0": "It found no state more than 0.05 eV lower.", "−1": "It found no state more than 0.05 eV lower."}}, "g0w0": {"method": "Our DFT code ran G₀W₀ from r²SCAN, without spin–orbit coupling, on the host's own cell, with a k-mesh of 2×2×2, and on the defect's closed shells, with the supercell's 64 sites and one k-point. A closed shell's quasiparticle gives the level with the atoms held, and our own code corrects that for the cell's size, taking its charge as a point. VASP's energy of the relaxation that follows is added where an electron leaves, and subtracted where one arrives. A level that takes several electrons at once is the mean of its steps. These levels weren't converged in the cell's size or checked against measurements, and a d or f level can depend strongly on the functional from which G₀W₀ starts.", "host's_gap_eV": 2.88, "levels": {"(+2/0)": {"r²SCAN's_level_as_percent_of_HSE06's_gap": 57, "G₀W₀'s_level_above_its_valence_band_eV": 1.67, "as_percent_of_its_gap": 58, "steps": [{"from_charge": 2, "to_charge": 1, "G₀W₀'s_level_with_the_atoms_held_eV": 2.62, "r²SCAN's_relaxation_energy_eV": 0.88, "doubt": "Relaxed from its copy nearest the initial structure, the final state lies 0.05 eV higher in this supercell, so the relaxation energy is unsure by at least that difference.", "change_in_a_larger_supercell_eV": 0.03}, {"from_charge": 0, "to_charge": 1, "G₀W₀'s_level_with_the_atoms_held_eV": 1.06, "r²SCAN's_relaxation_energy_eV": 0.51}]}}}}, "HSE06": {"method": {"name": "HSE06 supercell at one k-point, with the atoms relaxed from where r²SCAN left them after a search in PBEsol, and corrected for its size, with r²SCAN's changes of energy in a larger supercell of 128 atoms", "program": "Our DFT code, after the semilocal runs in VASP 6.6.1, with our own scripts for the search, the relaxations and the size correction", "known_error": "As it's run here, against 9 measured levels of interstitials (all in Si or Ge), this method was 0.13 eV off on average, or 12% of the gap (28% at worst), where guessing mid-gap is 26% off. Any that it didn't find in the gap (2) count as at its edge. That missed our pass mark, since it lacked over a fifth of the levels. It gave no value for 1 more. The tests of the method as it's run here weren't blind: the calculation, and our rules for which values count, were refined after results on those cases had been seen, though nothing was fitted to them."}, "values": {"host_band_gap_eV": 2.5, "stable_charges": [4, 2, 0], "further_charges_may_be_stable": true, "transition_levels": [{"charges": "+4/+2", "above_valence_band_eV": 0.76, "below_conduction_band_eV": 1.73}, {"charges": "+2/0", "above_valence_band_eV": 1.55, "below_conduction_band_eV": 0.95}]}}, "DD-RSH-CAM": {"method": {"name": "DD-RSH-CAM supercell at one k-point, with the atoms relaxed from where r²SCAN left them after a search in PBEsol, and corrected for its size, with r²SCAN's changes of energy in a larger supercell of 128 atoms", "program": "Our DFT code, after the semilocal runs in VASP 6.6.1, with our own scripts for the search, the relaxations and the size correction", "known_error": "As it's run here, against 9 measured levels of interstitials (all in Si or Ge), this method was 0.23 eV off on average, or 20% of the gap (54% at worst), and mostly too high, where guessing mid-gap is 26% off. Any that it didn't find in the gap (2) count as at its edge. That missed our pass mark, since it lacked over a fifth of the levels. It gave no value for 1 more. The tests of the method as it's run here weren't blind: the calculation, and our rules for which values count, were refined after results on those cases had been seen, though nothing was fitted to them."}, "values": {"host_band_gap_eV": 3.2, "stable_charges": [4, 2, 0, -1, -2], "further_charges_may_be_stable": true, "transition_levels": [{"charges": "+4/+2", "above_valence_band_eV": 1.11, "below_conduction_band_eV": 2.09}, {"charges": "+2/0", "above_valence_band_eV": 1.99, "below_conduction_band_eV": 1.21}, {"charges": "0/-1", "above_valence_band_eV": 2.94, "below_conduction_band_eV": 0.27}, {"charges": "-1/-2", "above_valence_band_eV": 2.98, "below_conduction_band_eV": 0.22}]}}}, "agreement": "The functionals r²SCAN, HSE06 and DD-RSH-CAM agree that this defect can turn positive (a donor level), but not on whether it can also turn negative (an acceptor level): in r²SCAN it is stable at a charge of +4, +2, 0 and −1; in HSE06 at +4, +2 and 0; in DD-RSH-CAM at +4, +2, 0, −1 and −2. A level counts here however deep it is, and needn't dope the crystal. Further charges may be stable in each. Of the levels that can be compared, (+4/+2) differs most: r²SCAN, HSE06 and DD-RSH-CAM put it 30%, 30% and 35% of the way up their gaps, and differ by 5% of the gap. These results aren't independent: the hybrids start from r²SCAN's structures and spins, or from each other's, and try no other charge, and r²SCAN takes HSE06's band edges.", "formation_energy_from_the_elements_in_mid_gap": {"about": "The guest comes from its element at 0 K, and any atom that it replaces returns to its own, so no compound limits their chemical potentials. The Fermi level is in the middle of HSE06's gap, and each method has its own lowest charge there. The elements have r²SCAN's structures and magnetic orders in each method, but for weak moments and moves worth under 0.05 eV, and any change that r²SCAN found in a larger supercell is added in each. Unless it's noted otherwise, the r²SCAN and rev-vdW-DF2 values are VASP's, shifted by our DFT code's difference from it on single points in r²SCAN. The HSE06 value comes from the same code and supercells as its levels, with no dispersion forces. The rev-vdW-DF2 value comes from single points in VASP on r²SCAN's structures and spins, at each charge within 0.5 eV of the lowest in r²SCAN. HSE06's and rev-vdW-DF2's formation energies haven't been checked against measurements.", "r²SCAN": {"program": "VASP, shifted towards our DFT code", "charge": 2, "energy_eV": 3.75}, "HSE06": {"program": "our DFT code", "charge": 2, "energy_eV": 3.66, "by_charge_with_fermi_level_at_valence_band_top_eV": {"+4": -0.36, "+2": 1.16, "0": 4.26}}, "rev-vdW-DF2": {"program": "VASP, shifted towards our DFT code", "charge": 2, "energy_eV": 3.25}, "agreement": {"on_the_sign": "they agree", "spread_eV": 0.5, "spread_as_percent_of_the_mean_size": 14}}, "explaining_quantities": {"about": "These are for the first supercell, and the charges that came out stable, except those whose energy is only an estimate. Each functional relaxes from the last one's structure, and stops once it's predicted to gain under 8 meV more (16 in r²SCAN, after its first step), so distances may be a few hundredths of an Å off its own minimum, or still the last one's. One k-point can split bonds that should be equal, by as much as 6% for a soft centre in a narrow gap, and so a splitting of that size doesn't show a real distortion. A guest's move off its site may be false too. Orbitals are Kohn–Sham ones at the supercell's one k-point, which misses the band edges, and count from that functional's own valence-band top with no correction for the cell's charge, so they aren't transition levels. The nearest atoms needn't all be bonded.", "host_band_edges_on_r²SCAN's_structure_with_the_mean_potentials_aligned": {"r²SCAN": {"valence_band_top_eV": 0.0, "conduction_band_bottom_eV": 1.95}, "HSE06": {"valence_band_top_eV": -0.34, "conduction_band_bottom_eV": 2.16}}, "host_static_permittivity_in_r²SCAN_principal_values": [9.2, 9.2, 9.2], "r²SCAN": {"moments_and_shares": "within VASP's atomic spheres", "by_charge": {"+4": {"nearest_atoms_Å": {"Se": [2.3, 2.3, 2.34, 2.35]}, "largest_move_of_a_host_atom_Å": 2.97, "the_cell's_moment_μB": 0, "highest_filled_orbital": {"eV": -0.29, "percent_on_the_guest": 0}, "lowest_empty_orbital": {"eV": 2.29, "percent_on_the_guest": 22}}, "+2": {"nearest_atoms_Å": {"Se": [2.59, 2.62, 2.64, 3.06, 3.08, 3.11], "Zn": [2.67, 2.68, 2.71, 2.81]}, "largest_move_of_a_host_atom_Å": 0.32, "the_cell's_moment_μB": 0, "highest_filled_orbital": {"eV": -0.2, "percent_on_the_guest": 10}, "lowest_empty_orbital": {"eV": 2.29, "percent_on_the_guest": 21}}, "0": {"nearest_atoms_Å": {"Zn": [2.24, 2.4], "Se": [2.37, 2.38]}, "largest_move_of_a_host_atom_Å": 1.16, "the_cell's_moment_μB": 0, "highest_filled_orbital": {"eV": 0.96, "percent_on_the_guest": 21}, "lowest_empty_orbital": {"eV": 2.79, "percent_on_the_guest": 1}}, "-1": {"nearest_atoms_Å": {"Se": [2.27], "Zn": [2.29, 2.32, 2.54]}, "largest_move_of_a_host_atom_Å": 1.68, "the_cell's_moment_μB": 1, "moment_on_the_guest_μB": 0.17, "highest_filled_orbital": {"eV": 1.36, "percent_on_the_guest": 22}, "lowest_empty_orbital": {"eV": 2.17, "percent_on_the_guest": 21}}}}, "HSE06": {"moments_and_shares": "Hirshfeld's and Voronoi's, in our DFT code", "by_charge": {"+4": {"nearest_atoms_Å": {"Se": [2.28, 2.28, 2.32, 2.32]}, "largest_move_of_a_host_atom_Å": 2.97, "the_cell's_moment_μB": 0, "highest_filled_orbital": {"eV": -0.32, "percent_on_the_guest": 0}, "lowest_empty_orbital": {"eV": 2.91, "percent_on_the_guest": 14}}, "+2": {"nearest_atoms_Å": {"Se": [2.55, 2.58, 2.59, 3.05, 3.07, 3.1], "Zn": [2.71, 2.71, 2.73, 2.83]}, "largest_move_of_a_host_atom_Å": 0.36, "the_cell's_moment_μB": 0, "highest_filled_orbital": {"eV": -0.11, "percent_on_the_guest": 21}, "lowest_empty_orbital": {"eV": 2.95, "percent_on_the_guest": 20}}, "0": {"nearest_atoms_Å": {"Zn": [2.27, 2.42], "Se": [2.37, 2.37]}, "largest_move_of_a_host_atom_Å": 1.18, "the_cell's_moment_μB": 0, "highest_filled_orbital": {"eV": 1.05, "percent_on_the_guest": 27}, "lowest_empty_orbital": {"eV": 3.37, "percent_on_the_guest": 1}}}}, "DD-RSH-CAM": {"moments_and_shares": "Hirshfeld's and Voronoi's, in our DFT code", "by_charge": {"+4": {"nearest_atoms_Å": {"Se": [2.27, 2.27, 2.31, 2.32]}, "largest_move_of_a_host_atom_Å": 2.96, "the_cell's_moment_μB": 0, "highest_filled_orbital": {"eV": -0.33, "percent_on_the_guest": 0}, "lowest_empty_orbital": {"eV": 3.47, "percent_on_the_guest": 18}}, "+2": {"nearest_atoms_Å": {"Se": [2.54, 2.57, 2.59, 3.04, 3.05, 3.08], "Zn": [2.73, 2.73, 2.75, 2.84]}, "largest_move_of_a_host_atom_Å": 0.37, "the_cell's_moment_μB": 0, "highest_filled_orbital": {"eV": -0.01, "percent_on_the_guest": 23}, "lowest_empty_orbital": {"eV": 3.56, "percent_on_the_guest": 22}}, "0": {"nearest_atoms_Å": {"Zn": [2.29, 2.46], "Se": [2.36, 2.36]}, "largest_move_of_a_host_atom_Å": 1.22, "the_cell's_moment_μB": 0, "highest_filled_orbital": {"eV": 1.26, "percent_on_the_guest": 29}, "lowest_empty_orbital": {"eV": 4.04, "percent_on_the_guest": 1}}, "-1": {"nearest_atoms_Å": {"Se": [2.27], "Zn": [2.33, 2.35, 2.59]}, "largest_move_of_a_host_atom_Å": 1.68, "the_cell's_moment_μB": 1, "moment_on_the_guest_μB": 0.4, "highest_filled_orbital": {"eV": 1.72, "percent_on_the_guest": 34}, "lowest_empty_orbital": {"eV": 3.39, "percent_on_the_guest": 32}}, "-2": {"nearest_atoms_Å": {"Se": [2.29], "Zn": [2.33, 2.34, 2.35]}, "largest_move_of_a_host_atom_Å": 1.92, "the_cell's_moment_μB": 0, "highest_filled_orbital": {"eV": 1.62, "percent_on_the_guest": 26}, "lowest_empty_orbital": {"eV": 4.13, "percent_on_the_guest": 1}}}}}, "structure": {"host": {"relaxed_in": "r²SCAN", "relaxed_by": "our DFT code", "cell": {"a": 11.404}, "sites": [["Mg", "4a", 0, 0, 0], ["Zn", "4b", 0.5, 0.5, 0.5], ["Zn", "24g", 0.0001, 0.25, 0.25], ["Se", "16e", 0.128, 0.128, 0.128], ["Se", "16e", 0.6251, 0.6251, 0.6251]], "starting_structure": "an ordered model of a disordered alloy, made by putting other elements into a structure from the Materials Project or the Crystallography Open Database and relaxing it with the learned potential PET-OMat"}, "defect_in_r²SCAN": {"supercell_vectors_Å": [[0.0, 11.404, 0.0], [-11.404, 0.0, 0.0], [0.0, 0.0, 11.404]], "the_16_nearest_atoms_from_the_guest_by_charge_Å": {"+4": [["Se", 1.27, 1.35, 1.36], ["Se", 1.27, -1.36, -1.35], ["Se", -1.4, -1.33, 1.33], ["Se", -1.39, 1.34, -1.34], ["Mg", -3.09, 0.0, -0.01], ["Zn", 2.73, 2.88, -0.07], ["Zn", 2.73, 0.07, -2.88], ["Zn", 2.73, -0.09, 2.89], ["Zn", 2.73, -2.89, 0.09], ["Zn", -0.16, -2.89, -2.88], ["Zn", -0.16, 2.88, 2.89], ["Zn", 0.06, 2.99, -3.0], ["Zn", 0.05, -3.03, 3.02], ["Zn", -3.02, -0.14, -3.05], ["Zn", -3.03, 3.05, 0.14], ["Zn", -3.02, 0.11, 3.06]], "+2": [["Se", 2.58, 0.1, -0.09], ["Se", -0.12, -2.61, -0.09], ["Se", -0.13, 0.11, 2.63], ["Zn", 1.35, -1.39, -1.84], ["Zn", 1.33, 1.86, 1.4], ["Zn", -1.88, -1.36, 1.39], ["Zn", -1.65, 1.61, -1.6], ["Se", -0.18, 0.15, -3.05], ["Se", -0.18, 3.07, -0.14], ["Se", -3.1, 0.16, -0.14], ["Zn", 4.13, -1.32, 1.33], ["Zn", 1.29, -4.16, 1.34], ["Zn", 1.28, -1.32, 4.17], ["Se", 2.64, -2.67, 2.69], ["Mg", 4.07, 1.62, -1.6], ["Mg", -1.64, -4.1, -1.6]], "0": [["Zn", -0.62, -0.6, 2.07], ["Se", 0.92, -1.98, -0.93], ["Se", -1.99, 0.93, -0.9], ["Zn", 1.66, 1.68, 0.46], ["Se", 1.05, 1.08, 2.87], ["Zn", -0.53, 2.47, -2.14], ["Zn", 2.46, -0.5, -2.16], ["Se", 0.88, 0.9, -3.43], ["Se", 3.75, 0.85, -0.57], ["Se", 0.83, 3.77, -0.57], ["Zn", -0.66, -3.46, -2.06], ["Zn", -3.48, -0.63, -2.05], ["Mg", 2.24, -3.32, 0.85], ["Se", -2.21, -2.18, 2.69], ["Mg", -3.34, 2.26, 0.85], ["Se", -1.99, -1.96, -3.43]], "-1": [["Se", 1.97, -0.06, 1.12], ["Zn", -0.85, -1.83, -1.09], ["Zn", -1.08, 1.18, 1.67], ["Zn", 1.92, 1.2, -1.14], ["Se", -2.45, -0.37, -2.41], ["Se", 0.46, 2.64, -2.5], ["Se", -2.56, 2.67, 0.36], ["Zn", 2.31, -2.11, 2.18], ["Se", -2.4, -3.15, 0.34], ["Se", -2.38, -0.31, 3.24], ["Se", 0.49, 2.46, 3.21], ["Zn", -3.85, 1.09, -1.02], ["Mg", -0.98, 1.07, -3.87], ["Se", 0.51, -3.28, -2.51], ["Se", 3.34, -0.35, -2.49], ["Zn", -1.01, 3.96, -1.04]]}}}, "notes": {"on all the methods": ["Charges from +4 to −2 were calculated, in a supercell of 64 atoms whose images lie 11.4 Å apart. There, at one mean-value k-point, away from Γ, VASP relaxed 268 defect structures with PBEsol, and then, with r²SCAN, the best at each charge that the defect held. A relaxation stops, often at its first step in the second functional, once it is predicted to gain under 4 meV more in the first or 8 meV in the second (16 after its first step), and that gain is counted. One that runs out of steps may have up to 50 meV left. The size correction (after Kumagai and Oba) uses a static permittivity of 9.2. Of the structures in PBEsol, 168 began from random places, at charges of +4, +3, +2, +1, 0, −1 and −2, and 13 of these came to no usable end. An earlier best structure at each such charge was also relaxed further in PBEsol, towards a tolerance of 0.2 meV. Where PBEsol left other forms near the best there, the lowest few were relaxed in r²SCAN too. Last, 16 in PBEsol began from the best structure of a nearby charge. That stage found no clearly lower state that is counted. Since the first supercell's size can decide between close structures, seven more of them, at charges of +2, +1, 0, −1 and −2, were relaxed in r²SCAN in a larger one too. No clearly lower state came of that.", "Only its likeliest places and some random ones were calculated, so a lower one may have been missed.", "A guest that takes a host atom's site, and leaves that atom between the others, can count as this defect too, but the search often misses such forms. The values aren't compared with those of the two as separate defects, which may cost less.", "At a charge of +4 it has in effect taken one Mg's site in the first supercell, so the atom without a site is the host's.", "Only the nearest neighbours are listed, so longer bonds may be left out.", "Every value leaves out spin–orbit coupling, which in r²SCAN narrows the host's gap by 0.12 eV (6%).", "The host was relaxed with its symmetry kept. On a coarser k-mesh that both codes took, VASP's gap with the supercell's PAW files differs from our DFT code's in HSE06 by −0.019 eV (−0.7%), and in DD-RSH-CAM by −0.023 eV (−0.7%).", "DD-RSH-CAM's share of exact exchange comes from the electronic permittivity in r²SCAN, and wasn't made self-consistent. Fitted to the screening in the random-phase approximation on r²SCAN's bands, its inverse range is 1.22 Å⁻¹.", "The search can still miss a lower structure. In 91 settled defects of a random sample, twelve further random starting structures at each charge that they held lowered the least energy at some Fermi level by over 0.1 eV in 11, in r²SCAN's first supercell. The median of those falls was 0.4 eV (17% of the gap), and the largest 1.9 eV. Counting unstable charges too, 27 of 424 states fell by over 0.1 eV. This record's search had one more round than was tested there, and how often that still misses a structure wasn't measured.", "To scale any error here, 0.1 eV is 4% of this crystal's gap in HSE06. The tests and other runs of ours that the methods' notes cite mostly used earlier builds of the programs."], "on r²SCAN": ["Aligned by the mean electrostatic potential, HSE06's valence-band top lies 0.34 eV below r²SCAN's, and its conduction-band bottom 0.20 eV above r²SCAN's, whose gap is 1.95 eV with the supercell's settings. Unless it is said below, a deep level stays put while those edges move, so its depth changes by that edge's shift.", "With r²SCAN, VASP also relaxed the states that are stable or nearly so in a larger supercell, of 128 atoms whose images lie 16.1 Å apart, and corrected them likewise. That changed their energies by +0.15 eV at +4, +0.08 eV at +3, +0.05 eV at +2, +0.08 eV at +1, +0.09 eV at 0, +0.17 eV at −1 and +0.24 eV at −2. The results include those changes, while the structures and the relaxation that follows a capture are the first cell's. Any other charge takes the change of the nearest one that was repeated. Counting from the valence-band top, the first cell alone gave (+4/+2) at 0.80 eV; (+2/0) at 1.40 eV; (0/−1) at 2.32 eV; (−1/−2) at 2.45 eV.", "The level (+4/+2) takes more than one electron at once (negative U), and there the charge +3 lies 0.35 eV higher. The level (+2/0) takes more than one electron at once, but there the charge +1 lies 0.02 eV higher, so near that a negative U isn't shown.", "At a charge of +2, it has 6 Se at 2.59 to 3.11 Å and 4 Zn at 2.67 to 2.81 Å. At a charge of +4, it has 4 Se at 2.30 to 2.35 Å, and one Mg atom has moved 3.0 Å away from it. At a charge of 0, it has 2 Zn at 2.24 to 2.40 Å and 2 Se at 2.37 Å, and 2 Zn atoms have moved 1.0 to 1.2 Å off their sites. At a charge of −1, with one unpaired electron and 52% of the atoms' spin on one Si and one Se, it has 1 Se at 2.27 Å and 3 Zn at 2.29 to 2.54 Å, and one Se atom has moved 1.7 Å away from it.", "At a charge of −2 it or the atoms near it can rearrange, but the best such structure that was found misses being stable by 0.02 eV where it comes nearest: it has 3 Zn at 2.29 to 2.32 Å and 1 Se at 2.29 Å, and one Se atom has moved 1.9 Å away from it.", "At a charge of +4 the defect can capture an electron from the conduction-band bottom, which frees 1.39 eV. The atoms then move, by 4.4 amu^½ Å in mass-weighted distance, and give 0.64 eV to phonons, so the emission peaks at 0.75 eV. Of that relaxation, 0.08 eV is the correction for the cell's size, mostly for the ions' polarisation beyond it. The motion and its forces are only those within the cell. The two states' parabolas cross 0.22 eV up, which is the classical barrier to capture without light. Any error in HSE06's gap passes into these energies. This capture is at the level (+4/+3), 1.11 eV above the valence-band top and 1.39 eV below the conduction-band bottom. That isn't among the levels above, since the state at a charge of +3 misses being stable by 0.35 eV where it comes nearest. In that state, with one unpaired electron and 80% of the atoms' spin on one Si and three Se, it has 4 Se at 2.41 to 2.64 Å, and one Mg atom has moved 2.9 Å away from it. With the atoms held, the captured electron's level lies near its band as the supercell's own run has that, which needn't be at the edge from which these energies count. So it may be mixed with that band's states, which would weaken the forces, and the phonons' energy, the Huang–Rhys factor and any emission's width aren't settled. In our tests of an earlier version of this method in GaN, emission peaks were 0.15 to 0.9 eV too low, or 4 to 26% of its gap.", "With the Fermi level less than 0.07 eV above the valence-band top its energy is below zero, so it would form until it had pushed the Fermi level back.", "The size correction reaches 3.0 eV in the first supercell, so the energy at a charge of +4 and +3 is less sure. The level (0/−1) lies inside r²SCAN's own conduction band, and would leave the gap if it moved with that edge to HSE06's. The level (0/−1) lies so near the conduction-band bottom that the charge −1 may not be stable. HSE06 often makes so wide a gap too narrow, by a few tenths of an eV or, in the widest, by over 2 eV, so levels may lie further from one edge or both than is given, and one just inside the true gap may be missed. The edges' error also passes into the formation energies of charged states, and of those with a shallow or localised carrier.", "The chemical potentials rest on energies at 0 K in r²SCAN, by our DFT code, of the elements, the host and any competing phases, each relaxed within its symmetry and searched for lower magnetic states in small cells. Those phases were picked from lists of known and predicted crystals by earlier calculations and learned potentials' estimates, so one may have been missed. Unmeasured cells that seem to be only the host with a little of the guest weren't counted."], "on HSE06": ["Our DFT code then relaxed the perfect cell and seven of the defect's structures in HSE06, on the same lattice. The perfect cell's atoms hardly moved. The valence-band top and the gap of 2.50 eV are HSE06's by our DFT code for the crystal's own cell, whose atoms were relaxed likewise, but on a k-mesh and with its symmetry kept. That hardly changed the gap.", "At each structure's end our DFT code searched for a lower electronic state, with the net spin free. The atoms were held in that search, so it can miss a state that is lower only once they have moved. For the states that count it found none more than 0.03 eV lower.", "With r²SCAN, VASP also relaxed the states that are stable or nearly so in a larger supercell, of 128 atoms whose images lie 16.1 Å apart, and corrected them likewise. That changed their energies by +0.15 eV at +4, +0.08 eV at +3, +0.05 eV at +2, +0.08 eV at +1, +0.09 eV at 0, +0.17 eV at −1 and +0.24 eV at −2. HSE06 wasn't run in that cell, and its energies at those charges are given the same changes. Any other charge takes the change of the nearest one that was repeated.", "As the Fermi level rises through the gap, the defect's charge goes from +4 to +2, then 0. (+4/+2) lies 0.76 eV above the valence-band top and 1.73 eV below the conduction-band bottom. It takes more than one electron at once (negative U), and there the charge +3 lies 0.42 eV higher. (+2/0) lies 1.55 eV above the valence-band top and 0.95 eV below the conduction-band bottom. It takes more than one electron at once, but there the charge +1 lies 0.08 eV higher, so near that a negative U isn't shown. No negative state was found to be stable in the gap (though the crossing (0/−1) lies only 0.05 eV inside the conduction band).", "Counting from the valence-band top, the study from r²SCAN's energies, in the same gap, has (+4/+2) at 0.76 eV; (+2/0) at 1.42 eV; (0/−1) at 2.41 eV.", "At a charge of +2, it has 6 Se at 2.55 to 3.10 Å and 4 Zn at 2.71 to 2.83 Å. At a charge of +4, it has 4 Se at 2.28 to 2.32 Å, and one Mg atom has moved 3.0 Å away from it. At a charge of 0, it has 2 Zn at 2.27 to 2.42 Å and 2 Se at 2.37 Å, and 2 Zn atoms have moved 1.0 to 1.2 Å off their sites.", "At a charge of −2 it can rearrange, but the best such structure that was found misses being stable by 0.11 eV where it comes nearest: it has 1 Se at 2.30 Å and 3 Zn at 2.32 Å, and one Se atom has moved 1.9 Å away from it.", "The defect's own relaxation in HSE06 gained 0.01 eV at +4, 0.03 eV at +3, 0.03 eV at +2, 0.02 eV at +1, 0.02 eV at 0, 0.02 eV at −1 and 0.02 eV at −2.", "The following capture's numbers are only for information, and aren't settled, since one of its two states isn't counted as stable. At a charge of +4 the defect can capture an electron from the conduction-band bottom, which frees 1.31 eV. The atoms then move, by 4.7 amu^½ Å in mass-weighted distance, and give 0.72 eV to phonons, so the emission peaks at 0.59 eV. Of that relaxation, 0.11 eV is the correction for the cell's size, mostly for the ions' polarisation beyond it. The motion and its forces are only those within the cell. By the forces that set off that motion, the phonons' mean energy is 16 meV, and so the Huang–Rhys factor is 45. That makes the band 0.25 eV wide at half its height in the cold, and 0.46 eV at 300 K. The two states' parabolas cross 0.12 eV up, which is the classical barrier to capture without light. Any error in HSE06's gap passes into these energies. This capture is at the level (+4/+3), 1.18 eV above the valence-band top and 1.31 eV below the conduction-band bottom. That isn't among the levels above, since the state at a charge of +3 misses being stable by 0.42 eV where it comes nearest. In that state, with one unpaired electron and 73% of the atoms' spin on one Si and three Se, it has 4 Se at 2.37 to 2.66 Å, and one Mg atom has moved 2.9 Å away from it.", "HSE06 often makes so wide a gap too narrow, by a few tenths of an eV or, in the widest, by over 2 eV, so levels may lie further from one edge or both than is given, and one just inside the true gap may be missed."], "on DD-RSH-CAM": ["Our DFT code then relaxed the perfect cell and seven of the defect's structures in DD-RSH-CAM, on the same lattice. The perfect cell's atoms moved by up to 0.01 Å, which gained 0.02 eV, and the defect's structures were given the same moves beforehand. The valence-band top and the gap of 3.20 eV are DD-RSH-CAM's by our DFT code for the crystal's own cell, whose atoms were relaxed likewise, but on a k-mesh and with its symmetry kept. That hardly changed the gap. DD-RSH-CAM's share of exact exchange falls from 100% at short range to 16% at long range, which is the inverse of the crystal's electronic permittivity, and is half way between at 0.4 Å.", "At each structure's end our DFT code searched for a lower electronic state, with the net spin free. The atoms were held in that search, so it can miss a state that is lower only once they have moved. For the states that count it found none more than 0.03 eV lower.", "With r²SCAN, VASP also relaxed the states that are stable or nearly so in a larger supercell, of 128 atoms whose images lie 16.1 Å apart, and corrected them likewise. That changed their energies by +0.15 eV at +4, +0.08 eV at +3, +0.05 eV at +2, +0.08 eV at +1, +0.09 eV at 0, +0.17 eV at −1 and +0.24 eV at −2. DD-RSH-CAM wasn't run in that cell, and its energies at those charges are given the same changes. Any other charge takes the change of the nearest one that was repeated.", "As the Fermi level rises through the gap, the defect's charge goes from +4 to +2, then 0, then −1, then −2. (+4/+2) lies 1.11 eV above the valence-band top and 2.09 eV below the conduction-band bottom. It takes more than one electron at once (negative U), and there the charge +3 lies 0.40 eV higher. (+2/0) lies 1.99 eV above the valence-band top and 1.21 eV below the conduction-band bottom. It takes more than one electron at once, but there the charge +1 lies 0.06 eV higher, so near that a negative U isn't shown. (0/−1) lies 2.94 eV above the valence-band top and 0.27 eV below the conduction-band bottom. (−1/−2) lies 2.98 eV above the valence-band top and 0.22 eV below the conduction-band bottom.", "Counting from the valence-band top, the study from r²SCAN's energies, in HSE06's gap of 2.5 eV, has (+4/+2) at 0.76 eV; (+2/0) at 1.42 eV; (0/−1) at 2.41 eV. That puts (+4/+2) 1.74 eV, (+2/0) 1.08 eV and (0/−1) 0.09 eV below HSE06's conduction-band bottom.", "At a charge of +2, it has 6 Se at 2.54 to 3.08 Å and 4 Zn at 2.73 to 2.84 Å. At a charge of +4, it has 4 Se at 2.27 to 2.32 Å, and one Mg atom has moved 3.0 Å away from it. At a charge of 0, it has 2 Zn at 2.29 to 2.46 Å and 2 Se at 2.36 Å, and 2 Zn atoms have moved 0.9 to 1.2 Å off their sites. At a charge of −1, with one unpaired electron and 40% of the atoms' spin on one Si, it has 1 Se at 2.27 Å and 3 Zn at 2.33 to 2.59 Å, and one Se atom has moved 1.7 Å away from it. At a charge of −2, it has 1 Se at 2.29 Å and 3 Zn at 2.34 Å, and one Se atom has moved 1.9 Å away from it.", "The defect's own relaxation in DD-RSH-CAM gained 0.01 eV at +4, 0.04 eV at +3, 0.06 eV at +2, 0.03 eV at +1, 0.05 eV at 0, 0.04 eV at −1 and 0.04 eV at −2.", "The following capture's numbers are only for information, and aren't settled, since one of its two states isn't counted as stable. At a charge of +4 the defect can capture an electron from the conduction-band bottom, which frees 1.69 eV. The atoms then move, by 4.8 amu^½ Å in mass-weighted distance, and give 0.75 eV to phonons, so the emission peaks at 0.94 eV. Of that relaxation, 0.09 eV is the correction for the cell's size, mostly for the ions' polarisation beyond it. The motion and its forces are only those within the cell. By the forces that set off that motion, the phonons' mean energy is 19 meV, and so the Huang–Rhys factor is 40. That makes the band 0.28 eV wide at half its height in the cold, and 0.47 eV at 300 K. The two states' parabolas cross 0.30 eV up, which is the classical barrier to capture without light. Any error in DD-RSH-CAM's gap passes into these energies. This capture is at the level (+4/+3), 1.51 eV above the valence-band top and 1.69 eV below the conduction-band bottom. That isn't among the levels above, since the state at a charge of +3 misses being stable by 0.40 eV where it comes nearest. In that state, with one unpaired electron and 74% of the atoms' spin on one Si and three Se, it has 4 Se at 2.36 to 2.65 Å, and one Mg atom has moved 2.9 Å away from it.", "That near the conduction-band bottom, and at so high a charge, (−1/−2) may not lie in the gap at all, given the error of the correction for the cell's size.", "The charge −1 is stable by only 0.02 eV, which is within this method's error, so it may not be stable at all."]}, "run_times": ["HSE06 single point, with a search for lower states, in our DFT code, 2 runs (64 to 65 atoms): 235 to 462 s each on 8 vCPUs (AMD EPYC, Intel Xeon).", "HSE06 relaxation, with a search for lower states, in our DFT code, 9 runs (64 to 65 atoms): 91 to 1,746 s each on 8 vCPUs (AMD EPYC, Intel Xeon).", "HSE06 band edges of the host in our DFT code (16 atoms): 20 s on 16 vCPUs (AMD EPYC).", "HSE06 relaxation of the host's own cell in our DFT code (16 atoms): 105 s on 8 vCPUs (Intel Xeon).", "HSE06 band edges of the host in our DFT code (16 atoms): 64 s on 8 vCPUs (AMD EPYC).", "DD-RSH-CAM single point, with a search for lower states, in our DFT code, 2 runs (64 to 65 atoms): 280 to 356 s each on 8 vCPUs (AMD EPYC).", "DD-RSH-CAM relaxation, with a search for lower states, in our DFT code, 9 runs (64 to 65 atoms): 210 to 2,627 s each on 8 vCPUs (AMD EPYC, Intel Xeon).", "DD-RSH-CAM band edges of the host in our DFT code (16 atoms): 48 s on 16 vCPUs (AMD EPYC).", "DD-RSH-CAM relaxation of the host's own cell in our DFT code (16 atoms): 224 s on 8 vCPUs (Intel Xeon).", "DD-RSH-CAM band edges of the host in our DFT code (16 atoms): 260 s on 8 vCPUs (Intel Xeon).", "HSE06 single point of a reference in our DFT code (2 atoms): 7 s on 8 vCPUs (AMD EPYC).", "r²SCAN single point, with a search for lower states, in our DFT code, 5 runs (64 to 65 atoms): 57 to 200 s each on 8 vCPUs (AMD EPYC, Intel Xeon).", "r²SCAN single point of a reference in our DFT code (2 atoms): 3 s on 8 vCPUs (AMD EPYC).", "G₀W₀ of the host in our DFT code (16 atoms): 23 s on 16 vCPUs (AMD EPYC).", "G₀W₀ of a doped supercell in our DFT code, 2 runs (65 atoms): 84 to 86 s each on 16 vCPUs (AMD EPYC)."]}